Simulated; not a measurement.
{"formula": "TiO2", "space_group": "Pnma", "property": "band gap", "method": {"name": "HSE06, without phonons or spin–orbit coupling, but for the values that name the coupling", "program": "dft"}, "notes": ["HSE06's band edges were sought on its k-mesh, at points where the ground state's bands lie at or near their edges, and where its own levels pointed to a narrower gap. So a place that symmetry doesn't fix is usually taken from those bands, and is only rough.", "Coordinates of k are in the reciprocal axes of the conventional cell.", "The remaining notes are on the crystal's structure and ground state.", "A crystal with this formula and space group has been made, but this one began from another, predicted structure, and needn't have the same arrangement of atoms."], "structure": {"cell": {"a": 5.843, "b": 3.721, "c": 9.038}, "sites": [["Ti", "4c", -0.0081, 0.25, 0.1356], ["O", "4c", 0.2224, 0.25, 0.2753], ["O", "4c", 0.4646, 0.25, 0.5831]], "relaxed_in": "r²SCAN", "starting_structure": "a calculated one from the Materials Project"}, "values": {"band_gap_eV": 4.77, "gap_type": "indirect", "valence_top_at": "near k = (0, 0.33, 0)", "conduction_bottom_at": "Γ", "least_direct_gap_eV": 4.96, "least_direct_gap_at": "Γ", "band_gap_with_spin_orbit_eV": 4.77}, "measured": ["Measured on TiO2 (phase not stated): band gap 3.2 eV (pure).", "Measured on TiO2 (phase not stated): band gap 3.0 eV (298 K).", "Measured on TiO2 (anatase, I41/amd): band gap 3.2 eV (bulk).", "Measured on TiO2 (anatase, I41/amd): smallest direct gap 3.98 eV (experiment quoted from earlier work).", "Measured on TiO2 (anatase, I41/amd): smallest direct gap 3.5 eV."], "ground_state": {"method": "r²SCAN", "program": "dft", "energy_above_hull_meV_per_atom": 67, "band_gap_eV": 3.56, "magnetic_order": "none"}, "notes_on_the_results": {"notes": ["Spin–orbit coupling doesn't change the gap in r²SCAN on this structure, and so is taken not to change HSE06's.", "The remaining notes are on the crystal's structure and ground state.", "The crystal lies 67 meV per atom above another structure of this formula, a measured one (COD 7206075) in space group I4_1/amd."], "on_the_method": {"known_error": "In our tests on 35 oxides of early transition metals to which it gave over 4 eV, HSE06's gap was always wider than the measured one, mostly an edge of absorption, by 1.0 eV on average."}}, "run_times": {"this_property": ["HSE06 single point with band energies (12 atoms, 30 k-points, bands at 10 k-points): 13 s on 16 vCPUs (AMD EPYC).", "r²SCAN+SOC single point with band energies (12 atoms, 48 k-points, with a search for the band edges over many further k-points): 12 s on 16 vCPUs (AMD EPYC).", "Together these used 6.7 vCPU-minutes.", "Of these, the runs added for a study of the band edges with spin–orbit coupling (methods run: r²SCAN+SOC) used 3.2 vCPU-minutes.", "A calculation may also rest on runs that weren't added for it."]}}